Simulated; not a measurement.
{"formula": "ZnInF6", "space_group": "R-3", "property": "lattice thermal conductivity", "of": {"temperature_K": 600}, "method": {"name": "the phonons' Boltzmann equation with three-phonon, four-phonon and isotope scattering but none by electrons or spins, and wave-like tunnelling between branches, on forces from r²SCAN", "program": "The DFT code, phono3py 4.13 and FourPhonon 1.3, with our own scripts for the force constants", "known_error": "In our tests near 300 K, some in PBEsol, crystals that were too anharmonic for this method or had imaginary modes came out at 0.3 to 4 times the measured value."}, "notes": ["The crystal is taken as perfectly ordered, and any mixing of its elements on one kind of site, as in a solid solution, would usually lower the conductivity, and greatly if their masses differ widely.", "The supercells' electrons are smeared by 0.2 eV, which weakens any anomaly that comes from the Fermi surface.", "Wavevectors q are in the reciprocal axes of the conventional cell.", "The remaining notes are on the crystal's structure and ground state.", "Without a U, r²SCAN can turn an insulating oxide or halide with moments into a metal.", "r²SCAN can give a metal moments that are too large, or that the real one lacks, and can choose the wrong order."], "caution": "Some of these results are doubtful; see the notes after them.", "values": {"conductivity_W_per_m_K": null}, "structure": {"cell": {"a": 5.093, "c": 13.971}, "sites": [["Zn", "3a", 0, 0, 0], ["In", "3b", 0, 0, 0.5], ["F", "18f", 0.0157, 0.3687, 0.7473]], "relaxed_in": "r²SCAN", "starting_structure": "a calculated one from the Alexandria database"}, "ground_state": {"method": "r²SCAN", "program": "dft", "energy_above_hull_meV_per_atom": 79, "magnetic_order": "ferromagnetic"}, "notes_on_the_results": {"notes": ["The conductivity isn't settled, since in displacements as large as thermal motion's at 600 K the cubic forces are 35.4% of the harmonic ones, and we trust force constants of the lattice at rest only up to 30%. The fitted force constants give no imaginary phonon.", "Its phonons' widths are on average 11.3% of their frequencies, where we trust this perturbation theory only up to 8%. The solution itself came to 2.24 W/(m K), as a mean over directions. That and the figures below may be far off, and count as no values. In our tests, crystals that were too anharmonic mostly came out at 0.4 to 0.9 times their measured conductivities, but CuI at 4 times. The force constants were fitted to the forces in 82 randomly displaced supercells, without the long-range forces of Born charges, which need a gap.", "By direction, the solution came to 1.97 W/(m K) in the plane of a and b, and 2.77 along c.", "The forces are those of the ferromagnetic state that was calculated, at 0 K. Its spins then have less symmetry than the crystal, so the fit averages the force constants over their domains, and misses the harmonic forces by 1.9%. Heat that the spins carry is left out, and so is their scattering of phonons. That scattering would lower the lattice's part, above all where the spins are disordered. In r²SCAN the crystal has no gap, or one of under 0.1 eV. Heat that electrons carry, which is most of a good metal's, is left out, and so is their scattering of phonons. In our test, InAs, InSb and black phosphorus, whose calculated gaps are under 0.1 eV, came within 13% of their measured conductivities. Cu, TiC and θ-TaN came within 15% of the lattice's part in published calculations that have that scattering, but W was 4 times as high. Al was about 2 to 3.5 times as high as published even without it. TiN, HfN, TaC and NbC, which were checked for their high values, were 4 to 9 times as high as published lattice parts.", "The heat capacity is 3.05 MJ/(m³ K). In displacements as large as classical thermal motion's, the cubic forces are 35% of the harmonic ones. The strongest bonds set that figure, which says little of a loosely held atom. Over all the modes, most of which carry little heat, the phonons' widths are on average 11.3% of their frequencies. Four-phonon collisions make 17% of the scattering of those that carry the heat.", "Half of the heat is carried by phonons below 48 cm⁻¹, and nine tenths below 170, in a spectrum that reaches 545. Half is carried by free paths of over 7.8 nm, in modes that hold 1.3% of the heat capacity. Half is carried by phonons that are faster than 2.8 km/s, and half by those that live longer than 2.7 ps. These medians follow whichever modes still carry the heat, so more scattering can raise them.", "By frequency, in steps of 50 cm⁻¹ from zero, the shares of the heat are 53, 32, 4, 2, 2, 1 and 2%, with 5% above 350. By branch, counted from the lowest at each wavevector, the first 6 carry 31, 35, 19, 1, 1 and 1%, and the other 18 together 12%.", "These are the 8 modes with the largest shares of the heat on this mesh of 1,089 wavevectors, each with its number of equivalent wavevectors, its frequency, speed and lifetime, and their joint share: branch 2 at q = (1/11, 0, 0), ×6, 18 cm⁻¹, 4.1 km/s, 18 ps, 6.4%; branch 1 at q = (1/11, 0, 0), ×6, 12 cm⁻¹, 3.4 km/s, 17 ps, 4.2%; branch 3 at q = (1/11, 0, 0), ×6, 25 cm⁻¹, 4.4 km/s, 8.2 ps, 3.4%; branch 2 at q = (0, 1/11, 1/3), ×6, 23 cm⁻¹, 3.3 km/s, 13 ps, 3.1%; branch 3 at q = (0, 0, 1/3), ×2, 33 cm⁻¹, 4.1 km/s, 8.9 ps, 1.4%; branch 3 at q = (1/11, 0, 1/3), ×6, 42 cm⁻¹, 4.1 km/s, 3.8 ps, 1.4%; branch 2 at q = (2/11, −1/11, 1/3), ×6, 36 cm⁻¹, 3.8 km/s, 5.2 ps, 1.3%; branch 2 at q = (2/11, 0, 0), ×6, 36 cm⁻¹, 3.9 km/s, 5.1 ps, 1.2%. The modes nearest Γ also stand for the longer waves that the mesh misses, so their shares, and those of the lowest frequencies, depend on the mesh. The four-phonon rates are sampled at random, so the lifetime and share of a mode that is scattered mostly that way can be far off.", "It would be 16% higher without four-phonon scattering, the same with one isotope of each element, and 1% lower by relaxation times, which treat every collision as resisting the flow. Tunnelling between modes gives 25% of it, or 0.56 W/(m K), which is left out of the shares of the heat above. Our own correction for the longest sound waves, which phono3py's mesh samples poorly, gives 8% of the conductivity. In grains of 100 nm, whose walls scatter every phonon, it is 2.00 W/(m K), or 89% as much. That includes 0.56 W/(m K) of tunnelling, which was calculated again with the walls' scattering added to the modes' widths. Of the heat in those grains, tunnelling aside, half is carried below 52 cm⁻¹ and nine tenths below 209, and the lowest three branches carry 83%. With tunnelling, the conductivity within such a grain is 1.78 W/(m K) along a, 1.78 along b and 2.45 along c. Tunnelling isn't calculated again for the mean values without four-phonon scattering and with one isotope of each element, but is held at 0.56 W/(m K).", "By the fitted force constants, the lowest optical mode at Γ is 124 cm⁻¹, with 100% of its kinetic energy on F; and the lowest mode of the waves that double the cell, at q = (0, 1/2, 1), is 56 cm⁻¹, moving the atoms mostly perpendicular to c, with 45% of its kinetic energy on In, 32% on F and 24% on Zn. A mode can be low because its atoms are heavy, so these shares needn't show which atom is held most loosely.", "At 600 K its phonons are strongly damped. Heat then also shifts their frequencies, which is left out, and can change the value by a third or more.", "A separate calculation of its harmonic spectrum, by frozen waves, found no imaginary mode at its own wavevectors.", "The remaining notes are on the crystal's structure and ground state.", "A distortion to a lower symmetry strains the crystal by up to 2.8% and shifts atoms by up to 0.03 Å, which is averaged out in the structure that is given."]}, "run_times": {"this_property": ["Drawing of randomly displaced supercells: 1 s on 4 vCPUs (AMD EPYC).", "r²SCAN single point, 88 runs (spin-polarised): from 33 s (48 atoms, 30 k-points) to 5.6 min (80 atoms, 48 k-points) on 16 vCPUs, summing to 2.2 h.", "phono3py and FourPhonon, phonon Boltzmann transport with three-phonon scattering and randomly sampled four-phonon processes, after a fit of force constants to given forces (8 atoms, 1,089 three-phonon q-points): 3.0 min on 16 vCPUs (AMD EPYC).", "Together these used 36 vCPU-hours."]}}